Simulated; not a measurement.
{"formula": "Gd4BC2Br3", "space_group": "P2_1/m", "property": "magnetic ordering temperature, exchange couplings and magnons", "method": {"name": "r²SCAN linear response, with a classical Monte Carlo", "program": "The DFT code and UppASD 6.0.2"}, "notes": ["These values belong to the calculated collinear order, which may well not be the real one, and another order would have others.", "The spins are turned slightly, with all the electrons free to relax, and the energy is mapped on E = −Σ J e·e over pairs of unit vectors, so a positive J favours parallel spins.", "The model leaves out anisotropy, which can hold a collinear order against a small gain.", "The Curie–Weiss temperature is much rougher than an ordering temperature, and can have the wrong sign where couplings compete.", "A coupling's neighbours are the number of such pairs that an atom of its first site has, on average.", "An element's sites are numbered as they come in the structure.", "The remaining notes are on the crystal's structure and ground state.", "r²SCAN can choose the wrong magnetic order in a metal."], "caution": "Some of these results are doubtful; see the notes after them.", "values": {"curie_temperature_K": null, "mean_field_temperature_K": null, "curie_weiss_temperature_K": 79, "model_keeps_the_order": false, "magnon_bandwidth_meV": null, "mean_spins_with_what_they_induce_μB": {"Gd1": 7.16, "Gd2": 7.08, "Gd3": 7.22, "Gd4": 7.12}, "chief_couplings": [{"pair": "Gd1–Gd3", "distance_Å": 3.33, "neighbours": 1, "J_meV": 11.9}, {"pair": "Gd1–Gd3", "distance_Å": 3.87, "neighbours": 2, "J_meV": -1.1}, {"pair": "Gd4–Gd4", "distance_Å": 3.42, "neighbours": 2, "J_meV": 5.5}, {"pair": "Gd4–Gd4", "distance_Å": 3.69, "neighbours": 2, "J_meV": 2.3}, {"pair": "Gd1–Gd2", "distance_Å": 3.43, "neighbours": 2, "J_meV": 5.1}, {"pair": "Gd2–Gd4", "distance_Å": 3.48, "neighbours": 1, "J_meV": 3.8}, {"pair": "Gd1–Gd4", "distance_Å": 3.69, "neighbours": 2, "J_meV": 2.8}, {"pair": "Gd1–Gd1", "distance_Å": 3.69, "neighbours": 2, "J_meV": 3.1}, {"pair": "Gd3–Gd3", "distance_Å": 3.69, "neighbours": 2, "J_meV": 5.1}, {"pair": "Gd3–Gd4", "distance_Å": 7.71, "neighbours": 2, "J_meV": -0.26}, {"pair": "Gd3–Gd4", "distance_Å": 7.71, "neighbours": 2, "J_meV": -0.01}]}, "structure": {"cell": {"a": 9.671, "b": 3.69, "c": 12.524, "beta": 106.62}, "sites": [["Gd", "2e", 0.0424, 0.25, 0.1937], ["Gd", "2e", 0.2156, 0.25, 0.733], ["Gd", "2e", 0.7438, 0.25, 0.9802], ["Gd", "2e", 0.8751, 0.25, 0.5404], ["B", "2e", 0.036, 0.25, 0.9796], ["C", "2e", 0.128, 0.25, 0.8947], ["C", "2e", 0.9502, 0.25, 0.3653], ["Br", "2e", 0.3613, 0.25, 0.5561], ["Br", "2e", 0.5342, 0.25, 0.1324], ["Br", "2e", 0.7152, 0.25, 0.7285]], "relaxed_in": "r²SCAN", "starting_structure": "a measured one from the Crystallography Open Database"}, "ground_state": {"method": "r²SCAN", "program": "dft", "energy_above_hull_meV_per_atom": 0, "magnetic_order": "ferromagnetic", "kind_of_order_is_decided_in_this_method": false}, "notes_on_the_results": {"notes": ["An oxide or a halide without a gap is often a false metal, whose couplings can be far from the real crystal's.", "In this calculation it is a metal. The moment on C2 (0.12 μB) counts as induced, and not as a spin. Induced moments are by Hirshfeld's partitioning.", "All of one atom's couplings add up to: Gd1 +25.2, Gd2 +18.0, Gd3 +10.8, Gd4 +28.0 meV. The model fades them out between 12 and 24 Å, and each sum is of the faded ones, though the chief couplings are given whole. Couplings that aren't listed change these sums markedly.", "Cooled in UppASD, the model ends in a spiral or canted state, 2.6 meV per spin below this order. That gain is 20.3% of the cooled state's energy. In that state the Gd1–Gd3 pairs at 3.87 Å that are parallel in this order have a mean cosine of −0.88, and the Gd1–Gd3 pairs at 11.56 Å that are parallel in this order have a mean cosine of −0.96.", "In a classical Monte Carlo (UppASD) the cooled state orders at 42 K, against 104 K in mean field. Since that state isn't the collinear order that was calculated, neither of its temperatures is given as a value. Couplings from small turns may not hold so far from the calculated order, so they suggest only that turning some spins would lower it. In one direction its order has next to no stiffness, since its layers or chains are hardly coupled or since couplings cancel, and a lone layer or chain of such spins never quite orders. So the Monte Carlo's figure is only an estimate: the temperature at which the order spreads across the finite sample that was simulated, or across one of its layers. Whether and where the real crystal orders would depend on its anisotropy and on quantum fluctuations, which are left out.", "The response is on a k-mesh of 200 points, with a smearing of 0.1 eV.", "A metal's distant couplings converge slowly. In our test on 142 metals of up to 16 atoms, by the force theorem, a k-mesh 1.5 times as fine, with the couplings faded out by 36 Å, changed the mean-field temperature by a median 1%. It changed those stiffnesses and magnon speeds that we would give as values by a median 3%, and one in ten by over 14%, and it reversed the order's stability against small turns in 9 of the metals.", "The remaining notes are on the crystal's structure and ground state.", "The magnetic order is undecided, since the lowest states are too close to rank with confidence."]}, "run_times": {"this_property": ["r²SCAN single point (20 atoms, 42 k-points, spin-polarised, light settings): 14 s on 16 vCPUs (AMD EPYC).", "r²SCAN single point with exchange couplings (20 atoms, 200 k-points, spin-polarised): 43 min on 16 vCPUs (Intel Xeon).", "UppASD, classical Heisenberg Monte Carlo temperature scan with the model's ground state (8 spins and 4,310 couplings per cell, supercells of some thousands of spins): 8.8 min on 2 vCPUs (Intel Xeon).", "Together these used 12 vCPU-hours."]}}